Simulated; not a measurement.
{"formula": "BiSb3Te6", "space_group": "P2_1/m", "property": "effective masses", "method": {"name": "r²SCAN+rVV10 without spin–orbit coupling or phonons, as the bare bands' conductivity masses, averaged over each edge's carriers at 300 K", "program": "The DFT code and BoltzTraP2 26.3.1", "known_error": "In our tests on two lead chalcogenides, of whose gaps spin–orbit coupling takes much, masses without it were about four times the measured ones or more."}, "notes": ["A carrier's mass is the harmonic mean over directions.", "The distance to the next band is the least at one k-point, among the states within 0.1 eV of the edge.", "Coordinates of k are in the reciprocal axes of the conventional cell.", "The remaining notes are on the crystal's structure and ground state.", "Without spin–orbit coupling, the gap in r²SCAN+rVV10 of a compound of Pb, Bi or Po can be far wider than the real one, as it is in PbTe and Bi₂Te₃.", "With spin–orbit coupling a gap in r²SCAN+rVV10 is usually too narrow, so it needn't be nearer the real one than the gap without."], "caution": "Some of these results are doubtful; see the notes after them.", "structure": {"cell": {"a": 12.607, "b": 4.279, "c": 13.454, "beta": 106.85}, "sites": [["Bi", "2e", 0.1698, 0.25, 0.4765], ["Sb", "2e", 0.3565, 0.25, 0.9419], ["Sb", "2e", 0.5819, 0.25, 0.6393], ["Sb", "2e", 0.9349, 0.25, 0.1613], ["Te", "2e", 0.1313, 0.25, 0.9904], ["Te", "2e", 0.2493, 0.25, 0.2864], ["Te", "2e", 0.5726, 0.25, 0.8914], ["Te", "2e", 0.6163, 0.25, 0.4386], ["Te", "2e", 0.7408, 0.25, 0.226], ["Te", "2e", 0.9927, 0.25, 0.6297]], "relaxed_in": "r²SCAN+rVV10", "starting_structure": "a calculated one from the Alexandria database"}, "values": {"electron_mass_mₑ": 0.31, "electron_masses_by_direction_mₑ": {"along b": 0.22, "at 8° from [101]": 0.3, "at 12° from [10−1]": 0.54}, "electron_density_of_states_mass_mₑ": 0.7, "effective_density_of_conduction_states_at_300_K_per_cm3": 1.5e+19, "conduction_bottom_at": "near k = (0.07, 0, −0.3)", "distance_to_the_next_conduction_band_eV": 0.1, "hole_mass_mₑ": 0.42, "hole_masses_by_direction_mₑ": {"along a": 0.28, "along b": 0.31, "normal to the ab plane": 2.0}, "hole_density_of_states_mass_mₑ": 0.85, "effective_density_of_valence_states_at_300_K_per_cm3": 2e+19, "valence_top_at": "near k = (0.5, 0.15, −0.5)", "distance_to_the_next_valence_band_eV": 0.24}, "ground_state": {"method": "r²SCAN+rVV10", "program": "dft", "energy_above_hull_meV_per_atom": 38, "magnetic_order": "none"}, "notes_on_the_results": {"notes": ["Spin–orbit coupling, which is left out, takes much of HSE06's gap, so the real masses may be far from these, and even several times lighter.", "Spin–orbit coupling may invert these bands, which would make these masses false.", "The remaining notes are on the crystal's structure and ground state.", "The crystal lies 38 meV per atom above another structure of this formula, one from the Materials Project in space group Cm."]}, "run_times": {"this_property": ["r²SCAN+rVV10 single point with band energies, 7 runs (20 atoms, 36 k-points): from 8 s (bands at 2 k-points) to 2.1 min (bands at 320 k-points) on 16 vCPUs (AMD EPYC), summing to 9.0 min.", "BoltzTraP2, band interpolation and Boltzmann transport (20 atoms, 7 bands, 670 irreducible k-points): 12 s on 4 vCPUs (AMD EPYC).", "Together these used 2.4 vCPU-hours."]}}